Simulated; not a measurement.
{"formula": "Au", "space_group": "Fm-3m", "property": "relaxed structure and ground state", "method": {"name": "revPBE+D3", "program": "dft", "in_general": "The crystal is relaxed with density functional theory in a plane-wave PAW code, using revPBE+D3, with spin. That is revPBE, a GGA functional, with the D3(BJ) correction for dispersion forces. DFT starts from a learned potential's guess (PET-MAD or PET-OMat) where that lies near the starting structure, and from the starting structure too where the guess goes far. A few collinear magnetic orders are tried wherever a moment survives, and the relaxation keeps the starting symmetry unless such an order lowers it. All this is at 0 K, for perfectly ordered crystals, without zero-point energy, spin–orbit coupling or a Hubbard U."}, "structure": {"cell": {"a": 4.078}, "sites": [["Au", "4a", 0, 0, 0]], "relaxed_in": "revPBE+D3", "starting_structure": "a measured one from the Crystallography Open Database", "before_relaxation": {"space_group": "Fm-3m", "cell": {"a": 4.072}, "sites": [["Au", "4a", 0, 0, 0]]}}, "values": {"volume_Å3_per_atom": 16.95, "density_g_per_cm3": 19.29, "formation_energy_eV_per_atom": 0.0, "band_gap_eV": 0.0, "magnetic_order": "none"}, "measured": ["Measured at 293 K: a = 4.072 Å (Suh et al., Journal of Materials Science, 1988; COD 9013035). The relaxed volume is 0.4% larger."], "notes_on_the_results": {"notes": ["Relaxed Au: space group Fm-3m, 1 atom in the primitive cell, 16.95 Å³ per atom, 19.29 g/cm³", "Neighbours: Au has 12 Au at 2.88 Å [cuboctahedron].", "Formation energy: 0.000 eV per atom, from fcc Au (space group Fm-3m).", "Magnetism: no moments. No lower state came from starting with parallel spins.", "Band gap (revPBE+D3): none, so it is a metal. The density of states at the Fermi level, averaged over about 0.1 eV, is 0.28 per eV per atom."]}, "run_times": {"this_calculation": ["revPBE+D3 single point, 3 runs (1 atom): from 1 s (15×15×15 k-mesh, spin-polarised, light settings) to 3 s (8×8×8 k-mesh, spin-polarised) on 4 vCPUs (Intel Xeon), summing to 5 s.", "revPBE+D3 relaxation, 2 runs (1 atom): 10 s (17×17×17 k-mesh, 5 steps) and 16 s (23×23×23 k-mesh, 4 steps) on 4 vCPUs (Intel Xeon).", "revPBE+D3 single point with band energies (1 atom, 14×14×14 k-mesh, bands at 376 k-points): 2 s on 4 vCPUs (Intel Xeon).", "s-dftd3, D3 dispersion energies at several volumes (1 atom): 1 s on 4 vCPUs (AMD EPYC).", "Together these used 2.3 vCPU-minutes."]}}